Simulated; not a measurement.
{"formula": "CaW2O6", "space_group": "C2/m", "property": "quasiparticle band gap", "method": {"name": "G₀W₀ from r²SCAN, without phonons or spin–orbit coupling", "program": "VASP 6.6.1", "known_error": "We have no test on such magnets, and in our tests on 16 magnetic insulators of 3d metals, G₀W₀ from r²SCAN missed the measured gap, mostly an optical one, by 0.35 eV on average and by 1.1 at worst, and was usually too narrow."}, "notes": ["The d orbitals of W are filled as in the ground state, but neither r²SCAN nor G₀W₀ has a U.", "The least direct gap is taken within one spin.", "Spin–orbit coupling on W could move the gap by tenths of an eV or more, either way.", "VASP gives the quasiparticle levels, in the ground state's magnetic order, and our own scripts extrapolate them in k-points and basis and interpolate them between k-points.", "Coordinates of k are in the reciprocal axes of the conventional cell.", "The remaining notes are on the crystal's structure and ground state.", "The gap in r²SCAN+U may be too narrow, but a U on Mo or W can also open a gap in a crystal that is really a metal.", "The magnetic orders were compared without spin–orbit coupling, which is strong on W, and can change which is lowest.", "r²SCAN+U can choose the wrong magnetic order, or give one to a crystal that really has none.", "A U can give moments to a compound with one d electron that really has none, as it does the metal SrVO₃, and VO₂, whose ions really pair.", "With a U, an order of the d orbitals can distort a crystal far more than it really does."], "caution": "Some of these results are doubtful; see the notes after them.", "values": {"band_gap_eV": 1.59, "gap_type": "indirect, but nearly direct", "valence_top_at": "near k = (0, 0.44, 0.5)", "conduction_bottom_at": "zone-boundary point k = (0.5, 0.5, 0)", "least_direct_gap_eV": 1.62, "least_direct_gap_at": "zone-boundary point k = (0.5, 0.5, 0)", "numerical_error_eV": 0.08, "band_gap_with_spin_orbit_eV": null, "band_gap_in_r²SCAN_eV": 0.68, "distance_between_the_two_spins'_valence_tops_eV": 3.54, "distance_between_the_two_spins'_conduction_bottoms_eV": 0.12, "quasiparticle_weight_at_valence_top": 0.71, "quasiparticle_weight_at_conduction_bottom": 0.71}, "structure": {"cell": {"a": 5.1, "b": 9.525, "c": 4.907, "beta": 91.25}, "sites": [["Ca", "2a", 0, 0, 0], ["W", "4h", 0, 0.3407, 0.5], ["O", "4i", 0.3701, 0, 0.7177], ["O", "8j", 0.1894, 0.182, 0.2867]], "relaxed_in": "r²SCAN+U (U = 3 eV on W)", "starting_structure": "a calculated one from the Alexandria database"}, "ground_state": {"method": "r²SCAN+U", "program": "our DFT code", "energy_above_hull_meV_per_atom": 84, "band_gap_eV": 1.95, "band_gap_with_spin_orbit_eV": 1.94, "magnetic_order": "ferromagnetic", "kind_of_order_is_decided_in_this_method": false}, "notes_on_the_results": {"notes": ["Both edges belong to the majority spin.", "Other k-points, in another valley or along a flat band, lie so near an edge in energy that whether the gap is direct is too close to tell.", "The valence top of the majority spin lies 3.54 eV above the other spin's, and the conduction bottom of the majority spin lies 0.12 eV below the other spin's. The two bottoms lie 0.64 eV apart in r²SCAN+U and 0.30 eV apart in r²SCAN.", "By their charge within the atoms' spheres, at the nearest k-points that were calculated, the states at the top are 77% W d, and those at the bottom 57% W d and 20% O p. Those at the other spin's bottom are 60% W d and 13% O p. In these runs r²SCAN's own gap is 0.68 eV. The electrons' permittivity ε∞, in the RPA on r²SCAN's orbitals, is 5.0 on the finest mesh. The quasiparticles' weights Z are 0.71 at the top and 0.71 at the bottom.", "Convergence: meshes of 8, 12 and 27 k-points, with the screening and the empty bands cut off at 100 eV, put the two edge states 1.60 eV apart. Extrapolating the mesh changes that by +0.01 eV, and extrapolating the basis by −0.02 eV. These steps are numerical, and only their sum is G₀W₀'s gap. The basis's effect was found on a coarse mesh, with cutoffs of up to 400 eV, and carried to these states by a fit on their orbitals. The gap's numerical error is about ±0.08 eV, mostly from the basis. The error of the conduction bottoms' distance is about ±0.06 eV.", "With spin–orbit coupling and the spins along c, the gap is 1.57 eV and the two spins' conduction bottoms lie 0.06 eV apart. The shifts are those of like states in self-consistent r²SCAN+U, at the edges' k-points and others near them in energy. That run has a U of 4 eV, starts from the collinear filling of the d orbitals, and tries no other. These values with the coupling are unsure, since on W the coupling may be strong enough to reorder a shell or to bring another level to the gap, which such shifts would miss.", "The remaining notes are on the crystal's structure and ground state.", "The crystal's relaxation began in space group P-31m with 9 atoms in the primitive cell, and didn't keep that symmetry.", "The magnetic order is undecided, since an order that lay near or below parallel spins in rougher runs has no final run on this structure.", "A U works against bonds between atoms of Mo or W, and favours moments in their place. In this crystal, atoms of Mo or W have moments, and their polyhedra share edges or faces. Not all such neighbours really bond. But if these do, their moments, their couplings and the gap may be false, and a form with shorter bonds may be more stable. An oxide may also seem much more stable than it is: of 36 with such moments, the U lowered the energy above the hull in 28, and by over 100 meV per atom in 11."]}, "run_times": {"this_property": ["Our DFT code, r²SCAN+U single point with band energies (9 atoms, 320 k-points, bands at 11 k-points, spin-polarised): 10 s on 16 vCPUs (Intel Xeon)."]}}